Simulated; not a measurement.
{"material": "amorphous SiO₂/largely crystalline HfO₂ with an oxide layer of 50% Ca and 50% Dy", "family": "dipole layers between amorphous silica and largely crystalline hafnia", "design": {"dopant": "Ca", "codopant": "Dy", "share": 50}, "added_cations_1e14_per_cm2": {"Ca": 3.63, "Dy": 3.63}, "method": "Learned potentials made this structure. NEP89 quenched the two films, and PET-MAD relaxed them, and then, with every mass set to 25 u, melted the middle of the stack at 5000 K, held it at 3200 K for 4.5 ps, cooled it to 1400 K in 9 ps and then to 100 K, and relaxed it. r²SCAN in our DFT code at 500 eV (PAW, Γ point, dipole correction) then relaxed it for up to 12 steps, towards 0.12 eV/Å. Atoms tagged 0 stayed where the potentials put them, and those tagged 2 moved as one body. The undoped stacks' and crystalline oxides' values were calculated beforehand in our DFT code, with the same PAW files. A threshold shift is the vacuum step of a blank, which is the same stack with a layer of HfO₂, less this stack's. The learned potential is poor for open 4f shells, so it melted Y in place of Dy, and only the DFT relaxation tells the two apart. There Dy is trivalent, with its 4f electrons held in the core, so their levels are left out of the gap.", "check_against_measurements": "This method missed its check: for six elements, differences between mean shifts were 0.32 V off, where 0.25 was allowed and predicting no change gives 0.44. That supports a large change's direction, and not its size. The other quantities are unchecked. No measured shift was compared for Ca. Measured with Dy alone, in other stacks: about −0.25 V from a 1 nm cap, of which an unknown share reached the interface (Van Elshocht et al., Journal of Vacuum Science and Technology B 27, 209, 2009).", "limits": "There is no silicon channel, gate metal or fixed charge, and the layer was put at the interface by hand. The potentials have no explicit long-range electrostatics. PET-MAD's energies favour large dipoles more than r²SCAN's do, so it probably exaggerates differences between layers. The slab's free faces can set its gap. The melt's height is fixed by an assumed volume for each oxide, which the added thickness mostly repeats.", "note": "This is one small glass. Its step scatters from glass to glass by 0.6 to 1.2 V, depending on the layer, so only the mean of many is a prediction. A state's shares are as our DFT code divides it among the atoms, and another division would give other shares.", "caution": "Some of these results are doubtful; see the notes after them.", "zero_of_the_shifts": "The blank only adds HfO₂ to HfO₂, which should shift nothing, yet its vacuum step lies 0.26 ± 0.05 V from that of the stack with no layer, for an unknown cause. So the zero of these shifts is unsure by about that much, and those from the blank were mostly more negative than the measured ones.", "threshold_shift_of_all_cells_V": {"mean": -0.68, "standard_error": 0.082, "cells": 128, "mean_from_the_stack_with_no_layer": -0.415}, "r2SCAN": {"vacuum_step_hafnia_less_silica_eV": -1.223, "slab_gap_eV": 4.128, "highest_filled_state_shares": {"Si": 0.01, "O": 0.95, "Hf": 0.02, "Ca": 0.01, "Dy": 0.02}, "lowest_empty_state_shares": {"Si": 0.0, "O": 0.4, "Hf": 0.6, "Ca": 0.0, "Dy": 0.0}, "threshold_shift_V": 0.372, "largest_force_left_eV_per_angstrom": 0.065, "dopants": {"Ca": {"effective_coordination_number": 5.25, "oxygen_bond_angstrom": 2.38, "share_of_its_oxygens_on_Si": 0.35, "share_of_its_oxygens_on_Hf": 0.7}, "Dy": {"effective_coordination_number": 5.1, "oxygen_bond_angstrom": 2.236, "share_of_its_oxygens_on_Si": 0.56, "share_of_its_oxygens_on_Hf": 0.56}}, "Si_O_Si_bridges": 42, "oxygens_on_one_Si": 12, "O_O_bonds": 0}, "structure_from_the_learned_potentials": {"cell_angstrom": [10.5, 10.5, 29.0], "elements": "Si O Si O O O O O O Si O O O O Si Si O Si O Si O O O O Si O Si Si O O Si O O Si Si Si O O O Si O Si O O O Si Si Si Si O O O O O O O O O O O Si Si O O Si O O Si O O O O O O O Hf Hf O O Hf O O O Hf O O Hf O Hf O O Hf O Hf O O Hf Hf O O Hf O O Hf O O O O Hf Hf Hf O O O O O Hf O Hf O O O O O O O O Hf Hf O O O Hf Hf Hf O O O O O O Hf Hf O O Ca O O Dy Dy O O O O O Ca O Dy Ca Ca Dy O", "tags": "000101000011010100011110011110011111011001010010000110010001110111100011112121111121212121212111112212112121222211122122222112111221221212221222111111111111111111", "positions_angstrom": [[9.522, 5.212, 6.491], [1.116, 10.161, 7.702], [8.882, 2.516, 6.484], [1.637, 8.364, 9.57], [2.77, 6.05, 5.659], [9.027, 5.674, 15.59], [8.828, 3.955, 5.708], [6.67, 3.954, 9.057], [2.35, 8.626, 5.777], [1.227, 9.735, 6.112], [10.298, 0.283, 13.871], [5.178, 6.489, 15.087], [7.623, 1.512, 6.217], [4.136, 8.318, 10.119], [9.323, 7.994, 6.431], [3.411, 4.519, 9.27], [2.025, 3.406, 5.396], [4.542, 7.228, 8.942], [2.175, 1.933, 7.447], [2.781, 9.31, 10.244], [9.817, 9.467, 9.928], [0.564, 1.73, 9.479], [2.509, 9.482, 11.795], [5.944, 7.46, 8.123], [6.15, 8.318, 6.743], [4.616, 9.157, 16.594], [8.949, 10.247, 14.602], [0.044, 8.12, 9.424], [2.848, 0.26, 9.506], [8.635, 5.38, 7.859], [1.447, 2.0, 5.99], [10.337, 6.955, 10.555], [5.918, 2.383, 11.086], [7.518, 8.651, 12.406], [9.844, 2.378, 10.374], [10.408, 3.736, 13.004], [1.71, 0.561, 5.269], [4.211, 3.111, 9.442], [6.226, 7.736, 12.834], [3.375, 7.465, 6.227], [9.518, 6.581, 5.649], [8.126, 4.622, 14.746], [7.717, 8.217, 6.323], [4.514, 5.738, 9.482], [3.365, 7.484, 7.852], [2.111, 4.739, 6.373], [10.149, 6.883, 12.181], [8.258, 4.146, 8.834], [6.875, 0.624, 7.384], [3.033, 4.495, 7.668], [9.944, 7.774, 7.937], [8.666, 1.253, 10.445], [4.285, 2.879, 14.059], [5.924, 9.937, 6.836], [8.842, 2.826, 8.082], [0.695, 7.632, 13.186], [4.935, 7.755, 5.772], [0.576, 4.932, 6.871], [10.242, 9.147, 5.743], [8.704, 7.543, 12.457], [8.417, 10.26, 9.872], [5.776, 2.657, 9.523], [5.98, 1.523, 8.376], [9.178, 3.892, 10.152], [5.798, 6.317, 13.604], [10.457, 2.637, 11.836], [7.786, 9.811, 13.519], [1.67, 0.915, 8.599], [10.326, 1.927, 6.113], [8.086, 10.448, 8.229], [2.593, 4.607, 10.652], [7.104, 5.303, 13.7], [6.326, 0.954, 17.88], [9.957, 6.528, 17.8], [1.44, 4.59, 23.726], [1.564, 10.253, 17.52], [8.445, 6.035, 22.196], [2.835, 9.172, 18.736], [8.209, 8.721, 19.282], [10.018, 7.639, 19.503], [10.495, 1.233, 17.66], [1.42, 0.952, 20.069], [6.688, 2.199, 21.72], [10.358, 2.273, 19.477], [1.433, 2.146, 23.664], [6.692, 6.296, 17.928], [3.189, 3.442, 23.303], [3.588, 6.366, 17.921], [6.69, 3.449, 23.307], [9.641, 3.876, 18.536], [4.943, 9.84, 23.723], [3.091, 2.194, 19.63], [10.187, 7.442, 21.705], [3.343, 7.472, 19.585], [8.445, 1.382, 19.883], [1.436, 6.672, 19.917], [0.141, 1.993, 15.578], [4.716, 10.167, 18.254], [6.693, 10.169, 21.91], [8.446, 9.847, 23.721], [6.539, 2.151, 19.544], [3.193, 4.913, 21.911], [2.065, 6.076, 15.688], [6.792, 7.419, 19.624], [10.19, 10.168, 21.899], [4.388, 3.818, 16.842], [3.188, 2.192, 21.715], [10.316, 5.298, 12.578], [4.943, 0.784, 22.201], [10.193, 8.696, 23.289], [1.441, 0.78, 22.188], [10.182, 2.196, 21.709], [3.222, 1.069, 17.936], [1.598, 3.466, 19.515], [8.466, 6.218, 20.059], [8.441, 2.154, 23.672], [4.943, 6.031, 22.199], [6.942, 3.836, 18.57], [3.194, 8.694, 23.293], [6.703, 7.447, 21.714], [3.197, 7.44, 21.71], [3.195, 10.165, 21.902], [4.937, 4.592, 23.731], [1.727, 8.75, 16.109], [5.196, 8.656, 19.494], [1.442, 7.399, 23.658], [4.898, 0.916, 20.099], [3.602, 7.563, 15.821], [8.367, 5.067, 17.626], [8.453, 7.403, 23.671], [6.692, 4.92, 21.917], [3.337, 8.199, 14.015], [8.441, 0.788, 22.194], [1.442, 6.026, 22.192], [5.117, 4.914, 18.296], [4.936, 2.149, 23.677], [4.706, 3.428, 19.603], [4.948, 7.4, 23.669], [8.442, 4.597, 23.728], [10.192, 4.914, 21.907], [4.984, 6.158, 20.098], [6.698, 8.697, 23.299], [10.188, 3.443, 23.299], [1.444, 9.84, 23.714], [1.678, 0.782, 15.63], [5.796, 2.344, 15.818], [7.441, 3.898, 16.024], [9.1, 3.508, 14.011], [4.305, 3.501, 12.031], [1.778, 9.734, 13.877], [1.123, 3.26, 13.949], [0.127, 9.18, 18.44], [8.604, 1.024, 15.592], [4.687, 5.596, 12.647], [9.245, 9.007, 15.62], [1.277, 5.088, 18.057], [7.443, 9.396, 10.91], [0.1, 7.255, 15.665], [8.608, 10.32, 17.704], [2.984, 7.048, 12.131], [2.809, 4.007, 15.305], [1.071, 3.447, 16.512]]}, "structure_after_r2SCAN": {"cell_angstrom": [10.5, 10.5, 29.0], "elements": "Si O Si O O O O O O Si O O O O Si Si O Si O Si O O O O Si O Si Si O O Si O O Si Si Si O O O Si O Si O O O Si Si Si Si O O O O O O O O O O O Si Si O O Si O O Si O O O O O O O Hf Hf O O Hf O O O Hf O O Hf O Hf O O Hf O Hf O O Hf Hf O O Hf O O Hf O O O O Hf Hf Hf O O O O O Hf O Hf O O O O O O O O Hf Hf O O O Hf Hf Hf O O O O O O Hf Hf O O Ca O O Dy Dy O O O O O Ca O Dy Ca Ca Dy O", "tags": "000101000011010100011110011110011111011001010010000110010001110111100011112121111121212121212111112212112121222211122122222112111221221212221222111111111111111111", "positions_angstrom": [[9.522, 5.212, 6.491], [1.116, 10.161, 7.702], [8.882, 2.516, 6.484], [1.655, 8.366, 9.568], [2.77, 6.05, 5.659], [9.02, 5.558, 15.368], [8.828, 3.955, 5.708], [6.67, 3.954, 9.057], [2.35, 8.626, 5.777], [1.227, 9.735, 6.112], [10.302, 0.194, 13.655], [5.199, 6.278, 14.919], [7.623, 1.512, 6.217], [4.164, 8.34, 10.088], [9.323, 7.994, 6.431], [3.398, 4.514, 9.259], [2.025, 3.406, 5.396], [4.542, 7.228, 8.942], [2.175, 1.933, 7.447], [2.812, 9.321, 10.213], [9.825, 9.446, 9.94], [0.524, 1.7, 9.418], [2.549, 9.51, 11.747], [5.944, 7.46, 8.123], [6.15, 8.318, 6.743], [4.684, 8.986, 16.292], [8.971, 10.142, 14.402], [0.063, 8.118, 9.407], [2.873, 0.273, 9.474], [8.635, 5.38, 7.859], [1.447, 2.0, 5.99], [10.366, 6.885, 10.456], [5.923, 2.332, 11.062], [7.479, 8.526, 12.28], [9.811, 2.334, 10.321], [10.446, 3.666, 12.885], [1.71, 0.561, 5.269], [4.224, 3.122, 9.427], [6.202, 7.586, 12.677], [3.375, 7.465, 6.227], [9.518, 6.581, 5.649], [8.119, 4.496, 14.544], [7.717, 8.217, 6.323], [4.477, 5.747, 9.498], [3.365, 7.484, 7.852], [2.111, 4.739, 6.373], [10.131, 6.798, 12.068], [8.258, 4.146, 8.834], [6.875, 0.624, 7.384], [3.033, 4.495, 7.668], [9.944, 7.774, 7.937], [8.634, 1.215, 10.432], [4.306, 2.686, 13.915], [5.924, 9.937, 6.836], [8.842, 2.826, 8.082], [0.671, 7.558, 13.057], [4.935, 7.755, 5.772], [0.576, 4.932, 6.871], [10.242, 9.147, 5.743], [8.676, 7.431, 12.306], [8.41, 10.219, 9.856], [5.788, 2.653, 9.514], [5.98, 1.523, 8.376], [9.159, 3.864, 10.152], [5.786, 6.152, 13.422], [10.508, 2.562, 11.736], [7.76, 9.69, 13.381], [1.67, 0.915, 8.599], [10.326, 1.927, 6.113], [8.086, 10.448, 8.229], [2.528, 4.579, 10.601], [7.107, 5.151, 13.469], [6.394, 0.761, 17.591], [10.041, 6.331, 17.544], [1.509, 4.348, 23.416], [1.617, 10.088, 17.302], [8.514, 5.793, 21.885], [2.913, 8.97, 18.459], [8.282, 8.508, 19.023], [10.086, 7.433, 19.23], [10.533, 1.038, 17.401], [1.496, 0.717, 19.74], [6.757, 1.958, 21.41], [10.424, 2.066, 19.199], [1.502, 1.905, 23.353], [6.744, 6.114, 17.634], [3.258, 3.201, 22.992], [3.656, 6.155, 17.637], [6.759, 3.208, 22.996], [9.711, 3.654, 18.238], [5.012, 9.599, 23.412], [3.169, 1.995, 19.332], [10.256, 7.2, 21.394], [3.415, 7.266, 19.287], [8.51, 1.152, 19.593], [1.507, 6.453, 19.635], [0.194, 1.833, 15.376], [4.787, 9.968, 17.954], [6.762, 9.927, 21.599], [8.515, 9.605, 23.41], [6.605, 1.939, 19.253], [3.262, 4.672, 21.6], [2.073, 5.913, 15.473], [6.853, 7.222, 19.326], [10.259, 9.927, 21.588], [4.458, 3.573, 16.628], [3.257, 1.95, 21.404], [10.32, 5.226, 12.47], [5.012, 0.542, 21.89], [10.262, 8.454, 22.978], [1.51, 0.539, 21.877], [10.251, 1.954, 21.398], [3.305, 0.875, 17.644], [1.658, 3.248, 19.272], [8.526, 5.98, 19.73], [8.51, 1.912, 23.362], [5.012, 5.79, 21.889], [7.027, 3.659, 18.361], [3.263, 8.453, 22.982], [6.772, 7.206, 21.403], [3.266, 7.199, 21.4], [3.264, 9.923, 21.592], [5.006, 4.351, 23.42], [1.789, 8.581, 15.904], [5.265, 8.44, 19.174], [1.512, 7.157, 23.348], [4.966, 0.696, 19.799], [3.623, 7.387, 15.602], [8.427, 4.899, 17.412], [8.522, 7.162, 23.36], [6.761, 4.678, 21.606], [3.331, 7.968, 13.793], [8.51, 0.546, 21.884], [1.511, 5.785, 21.881], [5.204, 4.704, 18.029], [5.005, 1.908, 23.366], [4.783, 3.217, 19.341], [5.017, 7.158, 23.358], [8.511, 4.356, 23.417], [10.261, 4.672, 21.596], [5.053, 5.943, 19.801], [6.767, 8.455, 22.988], [10.257, 3.202, 22.988], [1.513, 9.599, 23.403], [1.714, 0.614, 15.412], [5.865, 2.114, 15.536], [7.435, 3.762, 15.81], [9.126, 3.39, 13.845], [4.234, 3.348, 11.94], [1.765, 9.566, 13.754], [1.183, 3.199, 13.79], [0.188, 8.976, 18.186], [8.623, 0.908, 15.393], [4.646, 5.432, 12.505], [9.328, 8.898, 15.396], [1.328, 4.883, 17.823], [7.403, 9.309, 10.804], [0.137, 7.102, 15.47], [8.658, 10.133, 17.464], [2.927, 6.875, 11.946], [2.884, 3.87, 15.137], [1.197, 3.222, 16.33]]}, "notes_on_the_results": {"known_limit": "Where our DFT code holds a lanthanide's 4f shell in the core, it uses pslibrary's PAW files with an added f projector. That projector was set by agreement with VASP, so a repeat in VASP isn't wholly independent. "}, "run_times": ["melt and quench of 2 cells with the learned potential PET-MAD, 64 runs (162 atoms): 2,986 to 5,353 s each on 4 vCPUs (AMD EPYC, Intel Xeon).", "r²SCAN relaxation in our DFT code, 128 runs (162 atoms): 137 to 1,012 s each on 16 vCPUs (AMD EPYC, Intel Xeon).", "HSE06 single point in our DFT code, 4 runs (162 atoms): 480 to 729 s each on 16 vCPUs (AMD EPYC)."]}